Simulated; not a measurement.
{"formula": "DyBi2O4Cl", "space_group": "P4/mmm", "property": "electronic permittivity and Born charges", "method": {"name": "HSE06 perturbation theory, with the ions held, on the structure from r²SCAN", "program": "our DFT code", "known_error": "In our tests of HSE06 on 19 crystals without moments, the electronic permittivity was typically 2% from the measured one, and at worst 35% too low, but no tested crystal had 4f in the core."}, "notes": ["The indices and the reflectance, at normal incidence, hold well below the gap and above the vibrations, and the polarisability is by Clausius and Mossotti's relation. A single permittivity is a mean over directions, and the single index and the reflectance follow from the mean electronic permittivity. The principal indices are listed lowest first, and the birefringence is their spread.", "Tensors have x along a and y in the plane of a and b, and a Born tensor is that of the atom at its site's listed position, with a row for each direction of the field.", "The structure's stability wasn't tested in HSE06.", "The values leave out spin–orbit coupling.", "The remaining notes are on the crystal's structure and ground state.", "Dy is calculated as trivalent, with its 4f electrons held in the core, so their moment and levels are left out. Its PAW file is pslibrary's, regenerated with an added f projector that was set by agreement with VASP.", "The gap in r²SCAN is typically 20 to 30% too narrow, by our tests.", "With spin–orbit coupling a gap in r²SCAN is usually too narrow, so it needn't be nearer the real one than the gap without.", "The ground state's values with spin–orbit coupling are our DFT code's without it, plus the changes that VASP finds in r²SCAN, since our DFT code can't add it with our PAW files that hold 4f electrons in the core."], "caution": "The crystal's structure or ground state is in some doubt; see the notes after the results.", "values": {"electronic_permittivity": 4.86, "refractive_index": 2.2, "principal_refractive_indices": [2.107, 2.25, 2.25], "birefringence": 0.143, "reflectance_below_the_gap": 0.141, "electronic_polarisability_Å3_per_formula_unit": 17.9, "electronic_permittivity_tensor": [[5.06, 0, 0], [0, 5.06, 0], [0, 0, 4.44]], "born_charges_e": [{"site": "Dy", "mean": 4.11, "tensor": [[3.69, 0, 0], [0, 3.69, 0], [0, 0, 4.96]]}, {"site": "Bi", "mean": 4.23, "tensor": [[4.98, 0, 0], [0, 4.98, 0], [0, 0, 2.72]]}, {"site": "O", "mean": -2.68, "tensor": [[-3.76, 0, 0], [0, -2.14, 0], [0, 0, -2.15]]}, {"site": "Cl", "mean": -1.83, "tensor": [[-1.85, 0, 0], [0, -1.85, 0], [0, 0, -1.79]]}]}, "structure": {"cell": {"a": 3.858, "c": 8.976}, "sites": [["Dy", "1a", 0, 0, 0], ["Bi", "2h", 0.5, 0.5, 0.2771], ["O", "4i", 0, 0.5, 0.1534], ["Cl", "1b", 0, 0, 0.5]], "relaxed_in": "r²SCAN", "starting_structure": "a measured one from the Crystallography Open Database"}, "ground_state": {"method": "r²SCAN", "program": "our DFT code", "energy_above_hull_meV_per_atom": 0, "magnetic_order_without_4f_moments": "none"}, "notes_on_the_results": {"notes": ["The remaining notes are on the crystal's structure and ground state.", "The ground state's band edges weren't searched for again with spin–orbit coupling, so its gap with that may be too wide."]}, "run_times": {"this_property": ["Our DFT code, HSE06 single point (8 atoms, 32 k-points): 19 s on 16 vCPUs (AMD EPYC).", "Our DFT code, HSE06 DFPT permittivity and Born charges with their ground state (8 atoms, 32 k-points, 256-point k-mesh for the field's response in a reduced basis, 400-point k-mesh for the sum of the electric susceptibility, 18-point k-mesh for the exact exchange in that response): 6.4 min on 32 vCPUs (AMD EPYC).", "Together these used 3.5 vCPU-hours."]}}